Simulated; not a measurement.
{"formula": "Ca3InP3", "space_group": "Pnma", "property": "point defect", "of": {"defect": "P vacancy", "site": ["P", "4c", 0.2526, 0.25, 0.6287]}, "method": {"name": "DD-RSH-CAM supercell at one k-point, with the atoms held where r²SCAN left them after a search in PBEsol, and corrected for its size", "program": "VASP 6.6.1, with our DFT code for the band gap and the permittivities, and pydefect 0.10.1 for the correction", "known_error": "Seven anion vacancies' levels were 0.2 eV from measured ones on average."}, "notes": ["Only the nearest neighbours are listed, so longer bonds may be left out.", "The remaining notes are on the crystal's structure and ground state.", "The gap in r²SCAN is typically 20 to 30% too narrow, by our tests."], "caution": "Some of these results are doubtful; see the notes after them.", "values": {"host_band_gap_eV": 1.82, "stable_charges": [3, 1, 0], "further_charges_may_be_stable": true, "transition_levels": [{"charges": "+3/+1", "above_valence_band_eV": 0.28, "below_conduction_band_eV": 1.55}, {"charges": "+1/0", "above_valence_band_eV": 1.74, "below_conduction_band_eV": 0.08}]}, "structure": {"cell": {"a": 12.064, "b": 4.145, "c": 13.512}, "sites": [["Ca", "4c", 0.0665, 0.25, 0.1016], ["Ca", "4c", 0.2698, 0.25, 0.2896], ["Ca", "4c", 0.3471, 0.25, 0.0053], ["In", "4c", 0.0508, 0.25, 0.7], ["P", "4c", 0.0511, 0.25, 0.367], ["P", "4c", 0.1028, 0.25, 0.8865], ["P", "4c", 0.2526, 0.25, 0.6287]], "relaxed_in": "r²SCAN", "starting_structure": "a calculated one from the Materials Project"}, "ground_state": {"method": "r²SCAN", "program": "our DFT code", "energy_above_hull_meV_per_atom": 0, "magnetic_order": "none"}, "notes_on_the_results": {"notes": ["Charges from +3 to −1 were calculated, in a supercell of 84 atoms whose images lie 12.1 Å apart. There, at one mean-value k-point, away from Γ, VASP relaxed 13 defect structures with PBEsol, and then, with r²SCAN, the best at each charge that the defect held. A relaxation stops, often at its first step in the second functional, once it is predicted to gain under 4 meV more in the first or 8 meV in the second, and that gain is counted. One that runs out of steps may have up to 50 meV left. The size correction (after Kumagai and Oba) uses a static permittivity of 16 to 22 by axis. Of three sites it is on the one that is lowest at a charge of +3, by 0.49 and 0.80 eV in PBEsol. Its other charges were started only there, and on another site its levels may differ.", "VASP then ran DD-RSH-CAM on five of the defect's structures and on the perfect cell, with the atoms held. Those are the states that were stable in r²SCAN or might become so, and the hybrid hasn't tested any other charge. The valence-band top is the perfect cell's highest level, moved by r²SCAN's step from its k-point to the true top, and the gap of 1.8 eV is DD-RSH-CAM's by our DFT code. DD-RSH-CAM's share of exact exchange falls from 100% at short range to 12% at long range, which is the inverse of the crystal's electronic permittivity, and is half way between at 0.4 Å.", "As the Fermi level rises through the gap, the defect's charge seems to go from +3 to +1, then 0. (+3/+1) lies 0.28 eV above the valence-band top and 1.55 eV below the conduction-band bottom. It takes more than one electron at once (negative U), and there the charge +2 lies 0.14 eV higher. (+1/0) lies 1.74 eV above the valence-band top and 0.08 eV below the conduction-band bottom. No negative state was found to be stable in the gap (though the crossing (0/−1) lies only 0.25 eV inside the conduction band).", "Counting from the valence-band top, the study from r²SCAN's energies, in HSE06's gap of 1.7 eV, has (+3/+1) at 0.15 eV; (+1/0) at 1.63 eV. That puts (+3/+1) 1.52 eV and (+1/0) 0.05 eV below HSE06's conduction-band bottom.", "At a charge of +3, one In atom nearby moves 1.1 Å away from the site, and then has 4 P at 2.52 to 2.96 Å. At a charge of +1, its nearest In (at first 2.62 Å away) moves about 0.45 Å inwards, and its 6 nearest Ca (at first 2.92 to 3.03 Å away) move about 0.15 Å outwards. At a charge of 0, with one unpaired electron and 32% of the atoms' spin on one In and two Ca, its nearest In (at first 2.62 Å away) moves about 0.4 Å inwards, and its 6 nearest Ca (at first 2.92 to 3.03 Å away) move about 0.1 Å outwards.", "That near the valence-band top, and at so high a charge, (+3/+1) may not lie in the gap at all, given the error of the correction for the cell's size.", "The study in r²SCAN has these doubts, which the hybrid hasn't tested. With the Fermi level at the conduction-band bottom, In on P's site and a distant vacancy of In together cost 1.3 eV less, so there this vacancy may turn into such a pair. A separate search, for the crystal's doping limits or its neutral vacancies, which our DFT code relaxed from a learned potential's guesses, found this defect lower, with a formation energy at the valence-band top of 1.23 eV at a charge of 0, 2.34 eV at −1, 4.20 eV at −2 and 6.29 eV at −3, though perhaps on another site. So a stable charge or a level may be missing or wrong here."]}, "run_times": {"this_property": ["Our DFT code, r²SCAN DFPT permittivity and Born charges with their ground state (28 atoms, 40 k-points, 176-point k-mesh for the density and further k-points of its own for the field's response): 4.3 min on 16 vCPUs (AMD EPYC).", "Our DFT code, RPA@r²SCAN dielectric matrix at one q-point with its ground state (28 atoms, 2 k-points, 2,819 empty bands, 100 eV screening cutoff): 7.5 min on 16 vCPUs (Intel Xeon).", "Our DFT code, DD-RSH-CAM single point (28 atoms, 12 k-points): 3.7 min on 32 vCPUs (Intel Xeon).", "Our DFT code, DD-RSH-CAM's screened stand-in single point with band energies (28 atoms, 12 k-points, bands at 1 k-point): 3.7 min on 32 vCPUs (Intel Xeon).", "Our DFT code, r²SCAN single point (28 atoms, 20 k-points): 23 s on 4 vCPUs (Intel Xeon 6975P-C).", "Our DFT code, HSE06 single point with band energies (28 atoms, 12 k-points, bands at 1 k-point): 2.0 min on 32 vCPUs (Intel Xeon).", "Our DFT code, r²SCAN single point with band energies (28 atoms, 32 k-points, bands at 4 k-points): 13 s on 16 vCPUs (Intel Xeon).", "Our DFT code, r²SCAN DFPT Γ-point phonons, permittivity and Born charges with their ground state (28 atoms, 40 k-points, 176-point k-mesh for the density and further k-points of its own for the field's response): 7.5 min on 16 vCPUs (AMD EPYC).", "pydefect, finite-size charge corrections, 19 runs: 1 to 2 s each on 4 vCPUs, summing to 37 s.", "Its runs, timed or not, include those on the perfect crystal, and the semilocal search for the defect's structures."]}}